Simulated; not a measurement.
{"formula": "Sr4MgNb3O12", "space_group": "Im-3m", "property": "relaxed structure and formation energy", "method": {"name": "r²SCAN", "program": "dft", "known_error": "On oxides and halides in our tests, it missed measured formation enthalpies by 0.07 eV per atom and volumes by 1% on average. Its competing phases and elements may have used any of our builds. Put on one zero, their energies agreed within 0.13 meV per atom in nine of ten, but about one magnetic run in fifty ended in another state."}, "notes": ["A learned potential took the relaxation's first steps, and DFT finished it. No distortion of lower symmetry was looked for, except any that an order of spins or orbitals brings, so the crystal may be unstable against one.", "The hull is built from a list of measured and predicted phases of these elements, in the same method. Most of those were relaxed by a learned potential and then loosely by DFT, which in a few left the potential's cell as it was.", "In our tests the cohesive energies of 22 transition metals missed by 0.4 eV per atom on average, and a compound carries its elements' errors in proportion.", "The states at the Fermi level are averaged over about 0.1 eV.", "A label such as O1 counts that element's sites, in the structure's order.", "The formation energy is relative to fcc Sr (ferromagnetic in r²SCAN, unlike the real metal; the moments lower that metal by about 8 meV per Sr atom), hcp Mg, bcc Nb and O₂ molecules.", "Our list of phases has no other structure of this formula, so none was compared."], "caution": "Some of these results are doubtful; see the notes after them.", "values": {"formation_energy_eV_per_atom": -3.151, "energy_above_hull_meV_per_atom": 37, "cohesive_energy_eV_per_atom": 6.26, "band_gap_eV": 0.0, "states_at_fermi_level_per_eV_per_atom": 0.27, "unenhanced_sommerfeld_coefficient_mJ_per_K2_per_mol_of_atoms": 0.64, "density_g_per_cm3": 5.42, "volume_Å3_per_atom": 12.96, "magnetic_order": "none", "list_of_orders": [{"order": "parallel spins", "energy_meV_per_magnetic_atom": -5.0}, {"order": "no moments", "energy_meV_per_magnetic_atom": 0}], "dimensions_of_bonding": 3, "is_polar": false, "nearest_neighbours_Å": {"Nb–O": 1.95, "Mg–O": 2.07, "Sr–O": 2.84}, "neighbours": {"Sr": "12 O at 2.84 Å [SrO₁₂ cuboctahedron]", "Mg": "6 O at 2.07 Å [MgO₆ octahedron]", "Nb": "6 O (2 at 1.95 and 4 at 2.01 Å) [NbO₆ octahedron]", "O1": "2 Nb at 2.01 Å (180° apart) and 4 Sr at 2.84 Å", "O2": "1 Nb at 1.95 Å, 1 Mg at 2.07 Å and 4 Sr at 2.84 Å"}, "shortest_distances_of_other_pairs_Å": {"Sr–Mg": 3.48, "Sr–Nb": 3.48}, "lowest_mixture_of_other_formulas": [{"formula": "Sr3MgNb2O9", "space_group": "P-3c1", "share_of_atoms": 0.75, "formation_energy_eV_per_atom": -3.218, "structure_is_from": "our own calculations"}, {"formula": "SrNbO3", "space_group": "Pnma", "share_of_atoms": 0.25, "formation_energy_eV_per_atom": -3.095, "structure_is_from": "the Materials Project"}], "energy_above_that_mixture_meV_per_atom": 37}, "structure": {"cell": {"a": 8.034}, "sites": [["Sr", "8c", 0.25, 0.25, 0.25], ["Mg", "2a", 0, 0, 0], ["Nb", "6b", 0, 0.5, 0.5], ["O", "12d", 0.25, 0, 0.5], ["O", "12e", 0.2572, 0, 0]], "relaxed_in": "r²SCAN", "before_relaxation": {"source": "a calculated one from the Alexandria database", "space_group": "Im-3m", "cell": {"a": 8.141}, "sites": [["Sr", "8c", 0.25, 0.25, 0.25], ["Mg", "2a", 0, 0, 0], ["Nb", "6b", 0, 0.5, 0.5], ["O", "12d", 0.25, 0, 0.5], ["O", "12e", 0.2564, 0, 0]]}}, "notes_on_the_results": {"notes": ["Through its 12 O, Sr shares faces with 6 Sr, 2 Mg and 6 Nb, and corners with 12 Sr. Through its 6 O, Mg shares faces with 8 Sr, and corners with 6 Nb. Through its 6 O, Nb shares faces with 8 Sr, and corners with 2 Mg and 4 Nb (Nb–O–Nb 180°).", "This is the lowest state found from five collinear starts. The list's distances and energies, per Nb, are from rougher runs with fewer k-points, on the structure relaxed from parallel spins. With the two compared states relaxed and with the full k-points, the lowest of them loses its moments.", "Its Fermi level lies about 0.3 eV above a gap of about 3.1 eV, with 1 electron between them for every 20 atoms. A functional without exact exchange, or a high symmetry, can spread out a carrier that the real crystal traps."]}, "run_times": {"relaxation_and_ground_state": ["The learned potential PET-MAD, first guess at the structure, which DFT may not use (20 atoms): 14 s on 4 vCPUs (AMD EPYC).", "r²SCAN single point, 7 runs (20 atoms): from 10 s (5×5×5 k-mesh, light settings) to 21 s (5×5×5 k-mesh, spin-polarised, light settings) on 4 vCPUs (AMD EPYC), summing to 1.7 min.", "r²SCAN single point, 4 runs (spin-polarised): from 11 s (20 atoms, 7×7×7 k-mesh) to 15 s (40 atoms, 54 k-points, light settings) on 16 vCPUs (AMD EPYC), summing to 52 s.", "r²SCAN relaxation (20 atoms, 6×6×6 k-mesh, 4 steps): 10 s on 16 vCPUs (AMD EPYC).", "r²SCAN single point with band energies (20 atoms, 6×6×6 k-mesh, bands at 50 k-points): 11 s on 16 vCPUs (AMD EPYC).", "Together these used 27 vCPU-minutes."]}}